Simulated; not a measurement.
{"material": "P6₃/mmc PtSn(10-11) on I-4 Ni₃P(110)", "family": "joints between two conductors", "design": {"substrate": "Ni3P", "film": "PtSn", "fit": 1}, "method": "One abrupt interface between two stoichiometric slabs in vacuum, at 0 K, with the film strained to the substrate. Indices are on the axes of each space group's standard setting. Each crystal was relaxed beforehand in r²SCAN+rVV10 in VASP. The learned potential PET-MAD ranked its faces and endings, and with D3 chose the arrangement, and but for magnetic metals and some other magnets set the film's thinning and inner displacements and each slab's far face, which DFT holds as they are. r²SCAN+rVV10 in our DFT code (PAW, 480 eV, dipole correction) relaxed up to 6 Å on each side of the interface, and the same atoms of each slab alone, for up to three pairs of endings. The values are those of the pair with the highest work of separation less the cost of its two cuts, which is the potential's less what the bare slabs gain in DFT.", "check_against_measurements": {"summary": "The works were compared with published values for 30 pairs. The 6 pairs of solid elements, whose values rest on estimated surface energies, were 0.27 J/m² off (root mean square), but the 24 of a metal on a carbide, nitride or boride, mostly measured as liquid drops and then raised by 28% (the median by which the solid metals' calculated surface energies exceed their liquids' measured surface tensions), were 1.3 J/m² too high on average, and their differences hardly beat predicting none (1.15 against 1.26 J/m²). The work functions of 41 faces, nearly all of elements, were 0.31 eV off, and 0.11 eV too low on average. Works between other compounds, and the distance, are unchecked. About a fifth of the library was added after this comparison: most of its magnets, ordered alloys and semimetals, every crystal of over 24 atoms, and those with Pr, Nd or a noble gas.", "properties": {"work of separation": {"bar": "missed, with an error in a change of 1.18 J/m², against a bar of 0.45 and 1.44 for predicting no change", "least_change_taken_as_resolved": "1.45 J/m²"}, "contact potential": {"bar": "missed, with an error in a change of 0.41 eV, against a bar of 0.30 and 0.82 for predicting no change", "least_change_taken_as_resolved": "0.45 eV"}}}, "warnings": ["Nothing tests how far the two crystals would react in time, or whether this interface could be grown. Other faces, endings or oxygen contents can give very different values."], "substrate": {"formula": "Ni3P", "space_group": "I-4", "lattice_lengths_A": [8.844, 8.844, 4.317], "face": "(110)", "cells_in_the_ending": 1, "outer_planes_before_relaxing": "Ni₂, NiP at 0.4 Å, P at 1.0 Å, Ni at 1.3 Å", "on_the_relaxed_bare_face": "each element's outermost atom lies at a depth of 0.0 Å for Ni and 0.1 Å for P", "bare_work_function_eV": 4.89}, "film": {"formula": "PtSn", "space_group": "P6_3/mmc", "lattice_lengths_A": [4.128, 4.128, 5.466], "face": "(10-11)", "cells_in_the_ending": 1, "outer_planes_before_relaxing": "Pt, PtSn at 1.4 Å, Sn at 1.7 Å, Pt at 3.0 Å", "on_the_relaxed_bare_face": "each element's outermost atom lies at a depth of 0.0 Å for Pt and 0.9 Å for Sn", "note": "The lattice lengths are the unstrained crystal's, and the bare levels the strained film's.", "bare_work_function_eV": 4.89}, "fit": "3 cells of PtSn(10-11) on 3 of Ni₃P(110), with [01-1-1] along [1-13], in 81.0 Å² and 144 atoms; the film is strained by +1.0% and −0.9% in the plane and +0.1% along its normal", "values": {"work_of_separation_J_per_m2": 2.52, "shortest_distance_across_A": 2.26, "contact_potential_eV": 0.0}, "standard_errors": {}, "definitions": {"work_of_separation_J_per_m2": "The energy to part the interface into two relaxed slabs, with the film still strained.", "shortest_distance_across_A": "The shortest distance between an atom of the substrate and one of the film.", "contact_potential_eV": "The film's work function less the substrate's, on the bare faces that join."}, "search": ["the learned potential PET-MAD, with D3's dispersion, relaxed 32 placings of 2 pairs of endings, and has a work of separation of 2.65 J/m² for this one", "Ni₃P ends, before relaxing and in one cell of its face, in Ni₂, NiP at 0.4 Å, P at 1.0 Å, Ni at 1.3 Å", "PtSn ends, before relaxing and in one cell of its face, in Pt, PtSn at 1.4 Å, Sn at 1.7 Å, Pt at 3.0 Å"], "other_endings": ["in the same DFT with PtSn ending in PtSn, Sn at 0.5 Å, Pt at 1.7 Å, PtSn at 3.1 Å, which ranks 0.34 J/m² behind: contact potential −0.34 eV and work of separation 2.19 J/m², with a bare work function of 4.54 eV for PtSn and Sn–Ni nearest across (its joined cell's furthest atom, of Sn, moved 0.42 Å)"], "bonding": "shortest distance across 2.26 Å (Pt–P, the film's atom first); contacts within 1.17 times their covalent radii and 0.7 Å of both atoms' shortest: Pt–P 2.5 per nm² at 2.26–2.36 Å, Pt–Ni 19.8 per nm² at 2.41–2.87 Å, Sn–Ni 3.7 per nm² at 2.57–2.63 Å", "structure": {"cell_A": [[6.475, 6.254, 0.0], [-6.475, 6.254, 0.0], [0.0, 0.0, 35.84]], "symbols": "Ni Ni P Ni P Ni Ni Ni Ni Ni Ni P Ni P Ni Ni Ni Ni P Ni P Ni Ni Ni Ni Ni Ni P Ni P Ni Ni Ni Ni P Ni P Ni Ni Ni Ni Ni Ni P Ni P Ni Ni Ni Ni P Ni P Ni Ni Ni Ni Ni Ni P Ni P Ni Ni Ni Ni P Ni P Ni Ni Ni Ni Ni Ni P Ni P Ni Ni Ni Ni P Ni P Ni Ni Ni Ni Ni Ni P Ni P Ni Ni Sn Pt Sn Pt Sn Pt Sn Pt Sn Pt Sn Pt Sn Pt Sn Pt Sn Pt Sn Pt Sn Pt Sn Pt Sn Pt Sn Pt Sn Pt Sn Pt Sn Pt Sn Pt Sn Pt Sn Pt Sn Pt Sn Pt Sn Pt Sn Pt", "substrate_atoms": 96, "positions_from_the_learned_potential_A": [[-5.28, 5.36, 6.53], [2.18, 9.21, 6.57], [-3.13, 4.74, 6.7], [1.1, 6.92, 6.81], [-1.04, 7.45, 7.12], [0.1, 9.29, 7.6], [0.01, 11.84, 8.6], [-4.33, 4.32, 8.66], [2.15, 8.19, 8.96], [-0.01, 6.96, 9.09], [0.04, 9.59, 9.99], [-3.32, 5.22, 10.32], [-5.48, 5.62, 10.9], [-1.0, 7.9, 10.85], [2.14, 9.71, 11.22], [1.18, 7.3, 11.27], [-3.14, 5.22, 12.58], [-0.02, 9.09, 12.59], [1.16, 10.89, 12.99], [-1.17, 6.93, 12.94], [0.99, 7.33, 13.54], [2.2, 9.19, 13.85], [-4.32, 5.61, 14.74], [-0.02, 10.61, 14.88], [-0.05, 8.26, 15.21], [2.14, 6.96, 15.33], [2.2, 9.67, 16.17], [0.98, 11.52, 16.64], [-3.35, 5.7, 17.15], [1.09, 7.99, 17.08], [0.08, 9.81, 17.64], [-1.07, 7.41, 17.5], [3.35, 5.36, 6.53], [-2.14, 9.21, 6.57], [-0.97, 10.99, 6.7], [-3.21, 6.92, 6.81], [1.12, 1.2, 7.12], [2.26, 3.03, 7.6], [2.17, 5.59, 8.6], [4.3, 4.32, 8.66], [-2.17, 8.19, 8.96], [-4.33, 6.96, 9.09], [2.2, 3.34, 9.99], [5.31, 5.22, 10.32], [3.16, 5.62, 10.9], [1.16, 1.64, 10.85], [-2.18, 9.71, 11.22], [-3.14, 7.3, 11.27], [-0.99, 11.48, 12.59], [2.15, 2.83, 12.58], [3.33, 4.63, 12.98], [-5.49, 6.93, 12.94], [-3.32, 7.32, 13.51], [-2.12, 9.19, 13.88], [4.32, 5.62, 14.75], [2.15, 4.35, 14.85], [-4.42, 8.22, 15.14], [-2.14, 6.94, 15.28], [-2.0, 9.73, 16.26], [3.14, 5.28, 16.59], [5.26, 5.77, 17.27], [-3.16, 7.99, 16.87], [2.16, 3.47, 17.38], [1.02, 1.07, 17.48], [-0.96, 5.36, 6.53], [0.02, 2.96, 6.57], [1.19, 4.74, 6.7], [5.42, 6.92, 6.81], [3.28, 7.45, 7.12], [-2.06, 3.03, 7.6], [-2.15, 5.59, 8.6], [-0.02, 4.32, 8.66], [-0.01, 1.93, 8.96], [4.3, 6.96, 9.09], [-2.12, 3.34, 9.99], [0.99, 5.22, 10.32], [-1.16, 5.62, 10.9], [3.32, 7.9, 10.85], [-0.02, 3.45, 11.22], [-0.98, 1.04, 11.27], [1.18, 5.22, 12.58], [-2.17, 2.84, 12.57], [-0.99, 4.64, 12.98], [3.13, 6.93, 12.95], [5.31, 7.32, 13.51], [0.04, 2.93, 13.81], [0.03, 5.61, 14.74], [-2.17, 4.39, 14.83], [4.26, 8.26, 15.14], [-0.03, 0.67, 15.31], [0.11, 3.44, 16.15], [-1.1, 5.33, 16.61], [0.94, 5.8, 17.29], [-0.99, 1.72, 17.01], [-2.01, 3.54, 17.26], [3.3, 7.51, 17.39], [1.41, 7.59, 29.31], [-0.36, 5.51, 29.0], [-1.98, 7.59, 28.89], [2.1, 5.51, 27.68], [-0.36, 5.51, 26.36], [-2.15, 7.6, 26.11], [2.56, 7.6, 25.92], [0.15, 7.6, 24.65], [-2.27, 7.59, 23.38], [2.45, 7.6, 23.16], [0.7, 5.52, 22.89], [-1.71, 5.5, 21.68], [2.33, 7.6, 20.41], [0.54, 5.48, 20.07], [-1.06, 7.6, 20.06], [3.0, 5.45, 18.93], [-5.06, 5.51, 29.31], [-0.36, 9.68, 29.0], [4.5, 5.51, 28.89], [2.1, 9.68, 27.68], [-0.36, 9.68, 26.36], [4.33, 5.51, 26.11], [-3.92, 5.51, 25.92], [0.15, 11.77, 24.65], [4.22, 5.54, 23.38], [-4.01, 5.51, 23.17], [0.68, 9.68, 23.0], [-1.78, 9.7, 21.73], [-4.17, 5.49, 20.46], [0.51, 9.69, 20.36], [5.41, 5.51, 19.89], [2.59, 9.71, 18.78], [1.41, 3.43, 29.31], [-0.36, 1.34, 29.0], [-1.98, 3.42, 28.89], [-4.38, 7.59, 27.68], [-0.36, 1.34, 26.36], [-2.15, 3.43, 26.11], [2.56, 3.43, 25.92], [0.15, 3.43, 24.65], [-2.25, 3.42, 23.36], [2.44, 3.44, 23.2], [0.69, 1.34, 22.91], [4.75, 7.61, 21.65], [2.26, 3.46, 20.5], [0.54, 1.38, 20.15], [-1.33, 3.45, 19.81], [-3.45, 7.62, 19.08]], "relaxed_positions_A": [[-5.28, 5.36, 6.53], [2.18, 9.21, 6.57], [-3.13, 4.74, 6.7], [1.1, 6.92, 6.81], [-1.04, 7.45, 7.12], [0.1, 9.29, 7.6], [0.01, 11.84, 8.6], [-4.33, 4.32, 8.66], [2.15, 8.19, 8.96], [-0.01, 6.96, 9.09], [0.04, 9.59, 9.99], [-3.32, 5.22, 10.32], [-5.48, 5.62, 10.9], [-1.0, 7.9, 10.85], [2.14, 9.71, 11.22], [1.18, 7.3, 11.27], [-3.14, 5.22, 12.59], [-0.01, 9.09, 12.6], [1.16, 10.9, 13.0], [-1.16, 6.93, 12.95], [1.0, 7.34, 13.54], [2.21, 9.2, 13.85], [-4.32, 5.61, 14.76], [-0.01, 10.62, 14.9], [-0.05, 8.26, 15.21], [2.14, 6.96, 15.35], [2.22, 9.68, 16.19], [0.98, 11.53, 16.66], [-3.34, 5.71, 17.17], [1.09, 7.99, 17.08], [0.08, 9.81, 17.64], [-1.07, 7.43, 17.5], [3.35, 5.36, 6.53], [-2.14, 9.21, 6.57], [-0.97, 10.99, 6.7], [-3.21, 6.92, 6.81], [1.12, 1.2, 7.12], [2.26, 3.03, 7.6], [2.17, 5.59, 8.6], [4.3, 4.32, 8.66], [-2.17, 8.19, 8.96], [-4.33, 6.96, 9.09], [2.2, 3.34, 9.99], [5.31, 5.22, 10.32], [3.16, 5.62, 10.9], [1.16, 1.64, 10.85], [-2.18, 9.71, 11.22], [-3.14, 7.3, 11.27], [-0.99, 11.48, 12.59], [2.16, 2.83, 12.58], [3.32, 4.64, 12.99], [-5.49, 6.93, 12.96], [-3.31, 7.33, 13.52], [-2.11, 9.21, 13.9], [4.33, 5.61, 14.77], [2.15, 4.35, 14.87], [-4.42, 8.22, 15.15], [-2.13, 6.95, 15.3], [-2.0, 9.74, 16.29], [3.16, 5.3, 16.6], [5.27, 5.77, 17.3], [-3.16, 7.99, 16.88], [2.17, 3.48, 17.37], [1.01, 1.08, 17.5], [-0.96, 5.36, 6.53], [0.02, 2.96, 6.57], [1.19, 4.74, 6.7], [5.42, 6.92, 6.81], [3.28, 7.45, 7.12], [-2.06, 3.03, 7.6], [-2.15, 5.59, 8.6], [-0.02, 4.32, 8.66], [-0.01, 1.93, 8.96], [4.3, 6.96, 9.09], [-2.12, 3.34, 9.99], [0.99, 5.22, 10.32], [-1.16, 5.62, 10.9], [3.32, 7.9, 10.85], [-0.02, 3.45, 11.22], [-0.98, 1.04, 11.27], [1.18, 5.22, 12.59], [-2.17, 2.84, 12.58], [-0.99, 4.65, 12.99], [3.14, 6.92, 12.96], [5.32, 7.33, 13.53], [0.05, 2.94, 13.84], [0.03, 5.62, 14.75], [-2.17, 4.39, 14.86], [4.26, 8.26, 15.15], [-0.03, 0.68, 15.34], [0.12, 3.46, 16.18], [-1.09, 5.34, 16.63], [0.95, 5.79, 17.3], [-0.99, 1.72, 17.02], [-2.02, 3.54, 17.28], [3.29, 7.49, 17.4], [1.4, 7.59, 29.32], [-0.38, 5.51, 29.01], [-1.99, 7.59, 28.9], [2.08, 5.51, 27.69], [-0.37, 5.51, 26.36], [-2.16, 7.6, 26.11], [2.54, 7.6, 25.92], [0.14, 7.6, 24.65], [-2.28, 7.59, 23.39], [2.44, 7.59, 23.18], [0.68, 5.51, 22.9], [-1.72, 5.49, 21.69], [2.31, 7.59, 20.43], [0.53, 5.47, 20.08], [-1.05, 7.6, 20.06], [2.99, 5.44, 18.95], [-5.08, 5.51, 29.32], [-0.38, 9.68, 29.01], [4.48, 5.51, 28.9], [2.08, 9.68, 27.69], [-0.37, 9.68, 26.36], [4.31, 5.51, 26.11], [-3.93, 5.51, 25.92], [0.14, 11.77, 24.65], [4.2, 5.53, 23.38], [-4.03, 5.51, 23.19], [0.66, 9.68, 23.01], [-1.8, 9.7, 21.74], [-4.18, 5.49, 20.45], [0.5, 9.69, 20.37], [5.41, 5.5, 19.9], [2.6, 9.69, 18.8], [1.4, 3.42, 29.32], [-0.38, 1.34, 29.01], [-1.99, 3.42, 28.9], [-4.4, 7.59, 27.69], [-0.37, 1.34, 26.36], [-2.16, 3.43, 26.11], [2.54, 3.43, 25.92], [0.14, 3.43, 24.65], [-2.26, 3.41, 23.37], [2.42, 3.44, 23.22], [0.67, 1.34, 22.92], [4.74, 7.61, 21.66], [2.24, 3.45, 20.52], [0.54, 1.37, 20.17], [-1.32, 3.44, 19.82], [-3.45, 7.63, 19.09]], "largest_force_eV_per_A": 0.03}, "run_times": ["structure search with the learned potential PET-MAD and D3 (144 atoms): 186 s on 16 vCPUs (Intel Xeon).", "r²SCAN+rVV10 relaxation of a slab in our DFT code, 5 runs (48 to 144 atoms): 47 to 585 s each on 16 vCPUs (Intel Xeon).", "r²SCAN+rVV10 single point of a slab in our DFT code, 5 runs (48 to 144 atoms): 79 to 488 s each on 16 vCPUs (Intel Xeon)."]}